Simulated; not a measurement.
{"title": "GaCl(g) → GaCl*, on AlSb(110)", "sort": "adsorption of a growth species", "process": "epitaxy on AlSb from the vapour, or its doping, pretreatment or contamination", "equation": "GaCl(g) → GaCl*", "surface": "AlSb(110): unreconstructed, and the face of cleavage rather than the usual one of growth. It is clean. In the equation, * marks a group on the surface.", "molecules": ["gallium monochloride"], "series": [{"series": "adsorption of a growth species, as the crystal changes (reaction: GaCl(g) → GaCl*; face: (110); cover: none)", "what_changes": "the crystal", "here": "AlSb"}, {"series": "adsorption of a growth species, as the reaction changes (crystal: AlSb; face: (110); cover: none)", "what_changes": "the reaction", "here": "GaCl(g) → GaCl*"}], "method": {"slab": "The slab has 5 atomic layers, and was built at the bulk's r²SCAN+rVV10 lattice constants. Its lowest layer is held, as is the underside's ending of H. The top's reconstruction and cover were chosen, and weren't tested against others. For this record DFT relaxed all but the 24 held atoms of the slab's 72 (Al₃₀Sb₃₀H₁₂), in a periodic cell of 13.06 by 12.32 Å at 90° (1.61 nm²) that is 27.5 Å high.", "dft": "Plane-wave PAW DFT in our DFT code, with a cutoff of 510 eV (around which the plane waves fade out), a 2×2 mesh of k-points shifted from Γ by 0.5 and 0.5 of a step, Gaussian smearing of 0.02 eV and a dipole correction. Each gas is one molecule in a box, at the same cutoff. Structures were converged on r²SCAN+rVV10's own forces, to 0.03 eV/Å unless a doubt says otherwise, by our optimiser, in which a learned potential only chooses the next point. Each energy is then a single point with a search for lower electronic states, magnetic ones included. The values in HSE06-D3(BJ), rev-vdW-DF2, RPBE and ωB97M-V are such single points on r²SCAN+rVV10's structures, and not those methods' own minima or saddles. RPBE has no dispersion term, so can put a state that dispersion binds, as it does a large adsorbed molecule, far too high.", "search": "Where a state's sites or forms were searched, that was done with the potential PET-MAD (PET-MAD-S 1.6, learned from r²SCAN without spin), with D3(BJ) added. DFT relaxed the lowest few, and its lowest is given, passing over any that were seen to have split or swapped atoms. A lower form may exist."}, "known_errors": ["This sort of step hasn't been checked against measurements. Where 17 of our saddles' energies from the gas were set against experiments, mostly for small molecules on silicon and metals, r²SCAN+rVV10 was off by 0.38 eV on average (70% of their mean size), and too low in 16. On the same structures the error was 0.30 eV (55%) in rev-vdW-DF2, 0.28 eV (51%) in RPBE.", "On our structures, mostly of non-metals, VASP's single points repeated 133 of r²SCAN+rVV10's barriers to 0.008 eV on average (1% of their mean size), and 159 reaction energies to 0.012 eV (1%). A finer k-mesh moved such values by under 0.01 eV on average (under 1%), and by 0.17 eV at most.", "Energies are electronic ones, extrapolated to no smearing, with no zero-point, thermal or entropy terms and no spin–orbit coupling. They hold for this slab and coverage, and the slab's size wasn't varied for this case."], "values": [{"quantity": "adsorption energy", "definition": "The energy with the molecule in the lowest place that was found, less that of the surface and the molecule apart, so it's negative where it binds. No path from the gas was calculated.", "eV": {"r²SCAN+rVV10": -1.71, "HSE06-D3(BJ)": -1.83, "rev-vdW-DF2": -1.46, "RPBE": -0.84, "ωB97M-V": -1.46}, "agreement": "The slab's 4 methods with dispersion agree on the sign, and span 0.37 eV, or 22% of r²SCAN+rVV10's value. RPBE, without dispersion, has the same sign as r²SCAN+rVV10."}], "states": {"about": "All of these are r²SCAN+rVV10's, unless a key names another method. An atom's number is its place in the cell, and a bonded neighbour is any atom within about 1.3 times the sum of the covalent radii, which at a saddle can be a mere contact. A slab's gap and edges are those of the whole thin slab at its k-points, surface states and underside included, so they aren't the material's own. Those points omit Γ, so they can overstate even the slab's gap, and serve only to compare states. Where a molecule has no bound empty level, its LUMO is a state of its box. The dipole is the whole cell's, and is positive where its positive end is on top.", "each": [{"state": "the surface", "formula": "Al₃₀Sb₃₀H₁₂", "forms_relaxed_by_dft": 1, "gap_eV": {"r²SCAN+rVV10": 1.43, "HSE06-D3(BJ)": 1.76}, "band_edges_from_the_vacuum_eV": {"r²SCAN+rVV10": {"highest_filled": -5.35, "lowest_empty": -3.91}, "HSE06-D3(BJ)": {"highest_filled": -5.51, "lowest_empty": -3.75}}, "dipole_e_Å": 0.15}, {"state": "GaCl in the gas", "formula": "GaCl", "bonded_neighbours_Å": {"Ga1": "Cl2 2.20", "Cl2": "Ga1 2.20"}, "bader_charges_e": {"Ga1": 0.65, "Cl2": -0.65}, "homo_lumo_gap_eV": {"r²SCAN+rVV10": 4.64, "HSE06-D3(BJ)": 5.15}}, {"state": "GaCl on the surface", "formula": "Al₃₀GaSb₃₀H₁₂Cl", "forms_relaxed_by_dft": 3, "bonded_neighbours_Å": {"Ga73": "Cl74 2.56, Al8 2.78, Sb10 2.86", "Cl74": "Al7 2.29, Ga73 2.56"}, "bader_charges_e": {"Ga73": 0.36, "Cl74": -0.8}, "gap_eV": {"r²SCAN+rVV10": 1.43, "HSE06-D3(BJ)": 1.75}, "band_edges_from_the_vacuum_eV": {"r²SCAN+rVV10": {"highest_filled": -5.26, "lowest_empty": -3.83}, "HSE06-D3(BJ)": {"highest_filled": -5.41, "lowest_empty": -3.66}}, "dipole_e_Å": 0.19, "positions_Å": "Al7 0.05 5.90 15.98; Al8 4.25 5.79 15.81; Sb10 2.23 10.54 16.18; Ga73 2.90 7.90 17.04; Cl74 0.47 7.40 17.65"}]}, "run_times": ["relaxations with the learned potential PET-MAD and D3(BJ) (74 atoms): 94 s on 8 vCPUs (AMD EPYC).", "r²SCAN+rVV10 relaxation in our DFT code, with the learned potential PET-MAD choosing the steps, 4 runs (72 to 74 atoms): 87 to 198 s each on 16 vCPUs (AMD EPYC, Intel Xeon).", "r²SCAN+rVV10 single point in our DFT code, with a search for lower electronic states, 4 runs (72 to 74 atoms): 173 to 318 s each on 16 vCPUs (AMD EPYC 9755, Intel Xeon, Intel Xeon 6975P-C, Intel Xeon Platinum 8259CL).", "rev-vdW-DF2 single point in our DFT code, with a search for lower electronic states, 2 runs (72 to 74 atoms): 84 to 153 s each on 16 vCPUs (Intel Xeon, Intel Xeon 6975P-C).", "RPBE single point in our DFT code, with a search for lower electronic states, 2 runs (72 to 74 atoms): 48 to 62 s each on 16 vCPUs (AMD EPYC).", "HSE06-D3(BJ) single point in our DFT code, with a search for lower electronic states, 2 runs (72 to 74 atoms): 21 to 22 s each on one H100.", "ωB97M-V single point in our DFT code, with a search for lower electronic states, 2 runs (72 to 74 atoms): 64 to 71 s each on one H100.", "r²SCAN+rVV10 relaxation of a molecule in our DFT code, with the learned potential PET-MAD choosing the steps (2 atoms): 15 s on 8 vCPUs (AMD EPYC).", "r²SCAN+rVV10 single point of a molecule in our DFT code, with a search for lower electronic states (2 atoms): 13 s on 8 vCPUs (AMD EPYC).", "rev-vdW-DF2 single point of a molecule in our DFT code, with a search for lower electronic states (2 atoms): 8 s on 8 vCPUs (AMD EPYC).", "RPBE single point of a molecule in our DFT code, with a search for lower electronic states (2 atoms): 5 s on 8 vCPUs (AMD EPYC).", "HSE06-D3(BJ) single point of a molecule in our DFT code, with a search for lower electronic states (2 atoms): 11 s on 8 vCPUs (AMD EPYC).", "ωB97M-V single point of a molecule in our DFT code, with a search for lower electronic states (2 atoms): 25 s on 8 vCPUs (AMD EPYC)."]}